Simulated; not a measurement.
{"formula": "Y3CrS6", "space_group": "Pnnm", "property": "orbital make-up of the electronic states", "method": {"name": "r²SCAN, with Löwdin's projections of the states", "program": "our DFT code", "known_error": "In our tests on 61 crystals, our DFT code and VASP agreed within 0.05 eV on a centre and 1 point on a share nine times in ten, but another choice of orbitals often changes a share by 10 to 60% of itself, and typically moves a centre by 0.1 eV, or by 0.3 for an early metal's d and 0.7 for a metal's p."}, "notes": ["Our DFT code projects the states on free atoms' orbitals, made orthogonal by Löwdin's method, and our own script averages over energy, so counts and shares are approximate.", "A shell's centre is the mean energy of the middle 80% of its filled states, over all its element's atoms, and its marks are the means around their 10% and 90% points. Its count includes its share of the bonds, so a formally empty shell has one too.", "Energies are from the valence-band top, and states are counted down to −17 eV. A shell may have gaps between its marks, so its centre is a mean and needn't be a level. Weight in a distant band can pull a mark far out, and the centre too.", "The shares of the highest filled and the lowest empty state are means over any states that are degenerate with them. Those within 0.3 eV can differ, since a flatter band nearby can outweigh that state.", "The rest of the states lies in shells that aren't named, such as most elements' outer s, or in no orbital, as between the atoms. Most metals' empty p shells aren't projected on, so their neighbours' counts and shares take in part of that weight.", "The d shell of Y is wide enough to take in part of the neighbours' states, so its weight in the filled states can be too high.", "The remaining notes are on the crystal's structure and ground state.", "r²SCAN can choose the wrong magnetic order, or give one to a crystal that really has none."], "caution": "The crystal's structure or ground state is in some doubt; see the notes after the results.", "structure": {"cell": {"a": 13.318, "b": 15.973, "c": 3.769}, "sites": [["Y", "4g", 0.2436, 0.099, 0], ["Y", "4g", 0.3178, 0.8527, 0], ["Y", "4g", 0.4514, 0.2792, 0], ["Cr", "2a", 0, 0, 0], ["Cr", "2c", 0, 0.5, 0], ["S", "4g", 0.1044, 0.2472, 0], ["S", "4g", 0.1194, 0.8917, 0], ["S", "4g", 0.1802, 0.4803, 0], ["S", "4g", 0.1879, 0.7104, 0], ["S", "4g", 0.4171, 0.5748, 0], ["S", "4g", 0.4792, 0.0975, 0]], "relaxed_in": "r²SCAN", "starting_structure": "a calculated one from the Materials Project"}, "values": {"filled_shells": {"Y 4d": {"electrons_per_atom": 1.8, "centre_eV": null, "lower_mark_eV": null, "upper_mark_eV": -1.3}, "Cr 3d": {"electrons_per_atom": 4.7, "centre_eV": -2.14, "lower_mark_eV": -4.9, "upper_mark_eV": -0.7}, "S 3p": {"electrons_per_atom": 4.7, "centre_eV": -2.68, "lower_mark_eV": -4.5, "upper_mark_eV": -1.0}}, "shares_within_0.3_eV_of_the_valence_band_top_percent": {"S 3p": 86, "Cr 3d": 8, "Y 4d": 4, "the rest": 3}, "shares_within_0.3_eV_of_the_conduction_band_bottom_percent": {"Y 4d": 68, "Cr 3d": 17, "S 3p": 9, "the rest": 7}, "shares_of_the_highest_filled_state_percent": {"S 3p": 94, "Y 4d": 3, "the rest": 3}, "shares_of_the_lowest_empty_state_percent": {"Y 4d": 72, "Cr 3d": 15, "S 3p": 6, "the rest": 7}, "other_spins_edge_below_the_valence_band_top_eV": 0.03, "other_spins_edge_above_the_conduction_band_bottom_eV": 0.34, "top_and_bottom_have_opposite_spins": true}, "ground_state": {"method": "r²SCAN", "program": "our DFT code", "energy_above_hull_meV_per_atom": 6, "magnetic_order": "ferromagnetic", "kind_of_order_is_decided_in_this_method": false}, "notes_on_the_results": {"notes": ["Part of Y 4d lies far down, among the s bands, which pull its lower mark down to −12.3 eV, and can pull its centre too, which comes out at −3.95 eV, so neither is given as a value.", "The remaining notes are on the crystal's structure and ground state.", "The magnetic order is undecided, since the lowest states are too close to rank with confidence.", "The gap depends on the order: in r²SCAN and on the same k-points, another state, with opposed spins and no net moment, has a gap that is 0.09 eV wider.", "Without a U, the gap in r²SCAN of a compound with moments on an open d shell can be several times too narrow."]}, "run_times": {"this_property": ["Our DFT code, r²SCAN single point with density of states (40 atoms, 72 k-points, 300-point k-mesh for the density of states, spin-polarised): 5.8 min on 16 vCPUs (AMD EPYC)."]}}